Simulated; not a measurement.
{"formula": "ScAlO3", "space_group": "Pnma", "property": "point defect", "of": {"defect": "Mg on Sc's site"}, "method": {"name": "DD-RSH-CAM supercell at one k-point, with the atoms held where r²SCAN left them after a search in PBEsol, and corrected for its size", "program": "VASP 6.6.1, with our DFT code for the band gap and the permittivities, and pydefect 0.10.1 for the correction", "known_error": "Four deep acceptors' levels were 0.4 to 1.2 eV deeper than measured."}, "notes": ["Charges from +1 to −1 were calculated, in a supercell of 80 atoms whose images lie 9.9 Å apart. There, at one mean-value k-point, away from Γ, VASP relaxed seven defect structures with PBEsol, and then, with r²SCAN, the best at each charge that the defect held. A relaxation stops, often at its first step in the second functional, once it is predicted to gain under 4 meV more in the first or 8 meV in the second, and that gain is counted. One that runs out of steps may have up to 50 meV left. The size correction (after Kumagai and Oba) uses a static permittivity of 16 to 20 by axis.", "This Mg has no valence electron left to give once the defect's charge is −1, so at +1 the further holes are on the host's atoms, some of which may have formed a new bond. Only the nearest neighbours are listed, so longer bonds may be left out.", "The remaining notes are on the crystal's structure and ground state.", "The gap in r²SCAN is typically 20 to 30% too narrow, by our tests."], "caution": "Some of these results are doubtful; see the notes after them.", "structure": {"cell": {"a": 5.223, "b": 7.211, "c": 4.929}, "sites": [["Sc", "4c", 0.0695, 0.25, 0.4784], ["Al", "4a", 0, 0, 0], ["O", "4c", 0.4555, 0.25, 0.6208], ["O", "8d", 0.1947, 0.5617, 0.6915]], "relaxed_in": "r²SCAN", "starting_structure": "a measured one from the Crystallography Open Database"}, "values": {"host_band_gap_eV": 8.24, "stable_charges": [1, 0, -1], "further_charges_may_be_stable": true, "transition_levels": [{"charges": "+1/0", "above_valence_band_eV": 1.35, "below_conduction_band_eV": 6.89}, {"charges": "0/-1", "above_valence_band_eV": 1.44, "below_conduction_band_eV": 6.8}]}, "ground_state": {"method": "r²SCAN", "program": "our DFT code", "energy_above_hull_meV_per_atom": 15, "magnetic_order": "none"}, "notes_on_the_results": {"notes": ["VASP then ran DD-RSH-CAM on three of the defect's structures and on the perfect cell, with the atoms held. Those are the states that were stable in r²SCAN or might become so, and the hybrid hasn't tested any other charge. The valence-band top is the perfect cell's highest level, moved by r²SCAN's step from its k-point to the true top, and the gap of 8.2 eV is DD-RSH-CAM's by our DFT code. DD-RSH-CAM's share of exact exchange falls from 100% at short range to 24% at long range, which is the inverse of the crystal's electronic permittivity, and is half way between at 0.3 Å.", "As the Fermi level rises through the gap, the defect's charge goes from +1 to 0, then −1. (+1/0) lies 1.35 eV above the valence-band top and 6.89 eV below the conduction-band bottom. (0/−1) lies 1.44 eV above the valence-band top and 6.80 eV below the conduction-band bottom.", "Counting from the valence-band top, the study from r²SCAN's energies, in HSE06's gap of 6.6 eV, has (0/−1) at 1.00 eV. That puts (0/−1) 5.58 eV below HSE06's conduction-band bottom. That study's energy at a charge of 0 isn't plain r²SCAN's, whose self-interaction tends to spread a carrier. The trapped hole's energy is taken from its orbital, as calculated in the same structure without that carrier.", "At a charge of −1, it has 6 O at 2.01 to 2.48 Å, where Sc had 6 O at 2.06 to 2.31 Å. At a charge of 0, with one unpaired electron and 86% of the atoms' spin on two O, it has 6 O at 2.00 to 2.45 Å, where Sc had 6 O at 2.06 to 2.31 Å. At a charge of +1, it has 6 O at 1.99 to 2.12 Å, where Sc had 6 O at 2.06 to 2.31 Å, and lies 0.4 Å off the site.", "At a charge of +1, DD-RSH-CAM leaves a force of 1.5 eV/Å, net of any in the perfect cell, on an atom, so that state might gain up to some tenths of an eV by relaxing. With self-interaction taken out, the study in r²SCAN traps a hole 1.00 eV from the valence-band top, at a charge of 0. Methods can differ by half an eV or more on such a carrier, even on one structure.", "No starting structure put a second hole into the first one's distortion, so a state with two may lie lower than any here, which would deepen its level or add one.", "The charge 0 is stable by only 0.04 eV, which is within this method's error, so it may not be stable at all. In the study in r²SCAN, the last hole at a charge of +1 is bound hardly more deeply, if at all, than one that traps itself in the perfect crystal, which gains 0.43 eV with its self-interaction avoided. So it may belong or pass to the host, and that charge may not be stable. In our tests on nine oxides of Zn, Cd or main-group metals, DD-RSH-CAM's gap was always wider than the measured one, by 0.7 eV on average. So this gap may be too wide, and levels may lie nearer one edge or both than is given."]}, "run_times": {"this_property": ["Our DFT code, r²SCAN DFPT permittivity and Born charges with their ground state (20 atoms, 72 k-points, further k-points of its own for the field's response): 7 s on 16 vCPUs (AMD EPYC).", "Our DFT code, RPA@r²SCAN dielectric matrix at one q-point with its ground state (20 atoms, 4 k-points, 774 empty bands, 150 eV screening cutoff): 13 s on 16 vCPUs (AMD EPYC).", "Our DFT code, DD-RSH-CAM single point (20 atoms, 36 k-points): 30 s on 16 vCPUs (AMD EPYC).", "Our DFT code, DD-RSH-CAM's screened stand-in single point with band energies (20 atoms, 36 k-points, bands at 4 k-points): 59 s on 16 vCPUs (AMD EPYC).", "Our DFT code, r²SCAN single point (20 atoms, 72 k-points): 7 s on 4 vCPUs (AMD EPYC).", "Our DFT code, HSE06 single point with band energies (20 atoms, 36 k-points, bands at 4 k-points): 47 s on 16 vCPUs (AMD EPYC).", "Our DFT code, r²SCAN single point with band energies (20 atoms, 96 k-points, bands at 4 k-points): 13 s on 4 vCPUs (AMD EPYC).", "Our DFT code, r²SCAN DFPT Γ-point phonons, permittivity and Born charges with their ground state (20 atoms, 72 k-points, further k-points of its own for the field's response): 28 s on 16 vCPUs (AMD EPYC).", "pydefect, finite-size charge corrections, 17 runs: 2 to 3 s each on 4 vCPUs, summing to 36 s.", "Its runs, timed or not, include those on the perfect crystal, and the semilocal search for the defect's structures."]}}